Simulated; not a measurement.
{"reaction": "[TeF(OH)₃(H₂O)] ⇌ [TeOF(OH)₂]⁻ + H₂O + H⁺", "what": "Loss of a proton from Te(IV) with 1 × fluoride, at a net charge of 0", "ligand": {"name": "fluoride", "as_a_neutral_molecule": "HF", "SMILES_without_its_movable_protons,_and_with_its_donors_numbered": "[F-:1]"}, "about": "An equilibrium in water at 25 °C and infinite dilution, of the sort that decides what wet etches, cleans and polishes dissolve and keep in solution. A complex here has one central atom, and is given in its lowest form found, with whatever number of bound waters that has. Ions and ligands are crossed to fill series, so many of these species would really precipitate, polymerise or react further, or form too slowly to be seen, and none of that is considered.", "series": ["Loss of a proton from M(IV) with 1 × fluoride, at a net charge of 0", "Loss of a proton from Te(IV) with 1 × L, at a net charge of 0", "Loss of a proton from Te(IV) with n × fluoride, at a net charge of 0", "Loss of a proton from Te(IV) with 1 × fluoride, at a net charge of q"], "method": {"solvent": "There are two models of the water, both inside a continuum. The fuller one gives each solute 12 explicit outer waters, beyond any that are bound to its centre. The other has no outer waters. The continuum has no hydrogen bonds, and hydrates small or highly charged ions too weakly, so without outer waters a reaction that neutralises charge is often too favourable by many powers of ten.", "structures": "The learned potential OrbMol-v2, with a cheap continuum and corrections from DFT, searched the number of bound waters, the donors, the protons' places, the shape and the conformation. The lowest forms were then relaxed in B3LYP-D4 by PySCF, in C-PCM water with SMD's radii, with def2-SVP on H to F, def2-TZVP on heavier atoms (less the main groups' f functions), and diffuse functions on N, chalcogens and halogens. They were ranked by their free energy in ωB97M-V, the main method, less 8 kJ/mol for each bound water, which is our estimate of its gain from outer waters. The lowest was given outer waters, as were any close second and any likely form with one or two more bound waters, which may last only among outer ones. The lowest of those was then taken, by that method and the potential's vibrations, or by DFT's own where those were in doubt. It's used in every method. The model with no outer waters uses the form from which that cluster was begun, which needn't be its own lowest. Except under its clusters, a species is described below as it is with no outer waters.", "outer_waters": "The learned potential searched about 250 arrangements of the outer waters on that form, and B3LYP-D4 relaxed the whole of the likeliest cluster in which the solute keeps its protons and ligands. Its vibrations are from one-sided differences of DFT's forces, less the potential's estimate of their anharmonic error. A solute X has the chemical potential of X(H₂O)₁₂, less that of (H₂O)₁₂ at a twelfth of the liquid's concentration. One minimum so stands for the liquid's many arrangements. Bound waters may come off as it relaxes, which leaves more than 12 outer ones, and those further ones are subtracted at water's own chemical potential. The solute's conformation isn't searched again among the waters, so it may keep an inner hydrogen bond that they would really open. A free ligand, or an ion with only water's ligands, usually has the mean of two or three independent searches. Any CCSD(T) value with outer waters is ωB97M-V's, plus what CCSD(T) changes in the reaction without them, in which each proton is for this counted as H₃O⁺ less H₂O. There is none if a species has another form among the waters.", "free_energies": "All methods share the terms for nuclear motion: a rigid rotor with B3LYP-D4's unscaled harmonic vibrations, from differences of its forces, with Grimme's free-rotor entropy for modes under about 100 cm⁻¹. Small imaginary wavenumbers, which waters' nearly free turns often give, count as real. The terms include the spin's multiplicity and the symmetry number, which for a complex and its clusters is that of its donors on the nearest ideal polyhedron, halved if it's chiral and its ligand isn't. A linear complex has the whole molecule's, if that is larger. Other forms, conformers and orbital degeneracy aren't counted. Solutes are at 1 mol/L, and water is the pure liquid.", "energies": "Final energies are single points by PySCF, in the def2-TZVPD basis with density fitting, in SMD's continuum of water at 25 °C, with SMD18's radii for Br and I and at least 2 Å for each metal. Elements past Kr have def2's scalar-relativistic core potentials, and there is no other relativity, no spin–orbit coupling and no counterpoise correction. The second continuum is C-PCM, with 1.2 times the van der Waals radii (1.32 Å for H, and at least 2.4 Å for metals) and no surface tensions. The values in a vacuum are on the same structures. There most ions with two or more negative charges don't bind their last electrons, which only the basis holds in. CCSD(T) is a composite estimate of its basis limit in a vacuum, with ωB97M-V's solvation energy added: Hartree–Fock in quadruple zeta, MP2's correlation extrapolated from triple and quadruple zeta (both by PySCF), and Psi4's DLPNO-CCSD(T) less its local MP2 in triple zeta, with its normal cut-offs, but for a tight one on pairs and looser ones on triples. The bases are jun-cc-pV(n+d)Z for H, B to F and Al to Cl, cc-pwCVnZ for the d block, and aug-cc-pwCVnZ less its highest diffuse shell for the heavier p block, with core potentials from Cu on. The d block's outer cores and the heavier p block's d shells are correlated, and other cores are frozen. On 14 small reactions of ours, the local approximation was 0.014 eV (0.6% of their mean size) from canonical CCSD(T) on average, and at most 0.04 eV (3%), and bound every complex a little too weakly.", "water": "With outer waters, a water molecule's chemical potential is the step from (H₂O)₁₂ to (H₂O)₁₃, by the means of about 16 searches of each. Without them, it's that of one molecule in the continuum, at 55.34 mol/L.", "protons": "With outer waters, the proton's chemical potential is calculated, as the step from (H₂O)₁₂ to H⁺(H₂O)₁₂. Without them it isn't calculated: its hydration free energy is −1112.5 kJ/mol, which Tissandier and colleagues derived from measurements (as given by Kelly, Cramer and Truhlar, J. Phys. Chem. B 111, 408).", "properties": "Charges, spins and Wiberg's bond orders are of ωB97M-V's orbitals in SMD, in intrinsic atomic orbitals that are built on the free atoms' Hartree–Fock orbitals. The frontier levels are that calculation's too, where the lowest empty one is often a diffuse state, and the dipole is about the centre of mass.", "tests": "Of 464 species that were searched again with twice the starts, 13 came out over 14 kJ/mol lower with outer waters, which is 2.5 powers of ten in a constant, and 13 as much higher. The largest fall was 25 kJ/mol. Of 925 searches of outer waters on ions that had several, 1 ended over 25 kJ/mol above their middle one, or the lower of two. Such a stray is left out, but wouldn't be noticed in a complex with a ligand, which nearly always has only one. In 189 reactions with no outer waters, ωB97M-V/def2-QZVPPD was 2.9 kJ/mol from the main method on average (4.2% of their free energies' mean size). In 189 reactions with no outer waters, ωB97M-V by Psi4 was 0.9 kJ/mol from the main method on average (1.3% of their free energies' mean size).", "runs": "The runs below include those on rival forms, whose warnings needn't apply to the forms that are used."}, "results": [{"model": "with 12 outer waters", "equation": "[TeF(OH)₃(H₂O)] ⇌ [TeOF(OH)₂]⁻ + H₂O + H⁺", "known_error": "Against 183 pKa values of complexes and oxoacids that were measured, or follow from measured constants, ωB97M-V's values with 12 outer waters were 1.6 powers of ten off on average (26% of their mean size), with a mean error of −0.3. The other methods' average misses were: PBE0-D3(BJ) 2.2, r²SCAN-D4 2.6, CCSD(T) 2.1 (on 81). Between like-charged cases that differ only in the ion or the ligand, the 1548 changes were off by 55% of their measured mean size, and 90% of the 1221 of a power of ten or more had the right sign. Within one oxidation state, the 563 changes were off by 80% of their measured mean size, and 85% of the 362 of a power of ten or more had the right sign. The check of ωB97M-V, whose marks were 2 powers of ten, 50% and 85%, was missed. For the 50 with this case's charges, the mean error was −1.0, with a standard deviation of 2.2. For the 3 with this ion, the mean error was −0.2. Too few have this ligand to give an error for those.", "scatter": "Independent searches of one solute's outer waters scatter by about 6 kJ/mol, which here is a standard deviation of about 1.4 in the value.", "pKa": {"ωB97M-V": 3.5, "PBE0-D3(BJ)": 2.3, "r²SCAN-D4": 2.3, "CCSD(T)": 2.2}, "agreement": "The 4 methods agree in sign, and span 1.3, or 37% of ωB97M-V's value. They share the structures and the model of the water, whose errors aren't in that spread."}, {"model": "with no outer waters", "equation": "[TeF(OH)₃(H₂O)] ⇌ [TeOF(OH)₂]⁻ + H₂O + H⁺", "known_error": "Against 184 pKa values of complexes and oxoacids that were measured, or follow from measured constants, ωB97M-V's values with no outer waters were 3.7 powers of ten off on average (61% of their mean size), with a mean error of −1.6. The other methods' average misses were: PBE0-D3(BJ) 3.7, r²SCAN-D4 3.6, LC-ωPBE-D3(BJ) 3.8, CCSD(T) 4.3 (on 98). Between like-charged cases that differ only in the ion or the ligand, the 1583 changes were off by 91% of their measured mean size, and 87% of the 1256 of a power of ten or more had the right sign. Within one oxidation state, the 564 changes were off by 118% of their measured mean size, and 85% of the 363 of a power of ten or more had the right sign. The check of ωB97M-V, whose marks were 2 powers of ten, 50% and 85%, was missed. For the 51 with this case's charges, the mean error was −1.4, with a standard deviation of 3.9. For the 3 with this ion, the mean error was +1.6. Too few have this ligand to give an error for those.", "pKa": {"ωB97M-V": 4.9, "PBE0-D3(BJ)": 7.2, "r²SCAN-D4": 6.5, "LC-ωPBE-D3(BJ)": 7.1, "CCSD(T)": 5.3}, "agreement": "The 5 methods agree in sign, and span 2.3, or 47% of ωB97M-V's value. They share the structures and the model of the water, whose errors aren't in that spread.", "in_another_continuum": {"ωB97M-V in C-PCM": 6.1}}], "free_energy's_parts_kJ_per_mol": {"ωB97M-V energy in a vacuum": 1407.8, "ωB97M-V SMD solvation": -195.8, "the protons' cited hydration": -1112.5, "B3LYP-D4 nuclear motion, with spin and symmetry": -71.3, "total with no outer waters": 28.2, "ωB97M-V change to the model with outer waters": -8.2, "total with 12 outer waters": 20.0}, "species": [{"species": "[TeF(OH)₃(H₂O)]", "spin": "singlet", "coordination_number": 5, "shape": "distorted square pyramidal", "opposite_each_other": ["F and OH", "H₂O and OH"], "bonds_to_the_centre": [{"donor": "F", "B3LYP-D4_lengths_Å": [2.085], "ωB97M-V_bond_orders": [0.39]}, {"donor": "OH", "B3LYP-D4_lengths_Å": [1.967, 1.971, 2.044], "ωB97M-V_bond_orders": [0.74, 0.73, 0.62]}, {"donor": "H₂O", "B3LYP-D4_lengths_Å": [2.75], "ωB97M-V_bond_orders": [0.09]}], "ωB97M-V_charges_e": {"Te": 2.15, "F": -0.72, "H₂O": 0.06, "OH, on average": -0.5}, "most_positive_proton": {"on": "O", "ωB97M-V_charge_e": 0.421, "B3LYP-D4_bond_length_Å": 0.971}, "ωB97M-V_levels_eV": {"highest filled": -10.385, "lowest empty": 0.528}, "ωB97M-V_dipole_D": 11.74, "ωB97M-V_SMD_solvation_energy_kJ_per_mol": -141.4, "CCSD_T1_diagnostic": 0.0157, "B3LYP-D4_zero_point_energy_kJ_per_mol": 168.5, "symmetry_number": 0.5, "searched": {"relaxations by the learned potential": 132, "constitutions ranked by DFT": 9, "forms that DFT began to relax": 6}, "other_forms": [{"form": "[TeF(OH)₃]", "spin": "singlet", "shape": "seesaw", "donors": {"F": 1, "OH": 3}, "free_energy_above_it_with_no_outer_waters_kJ_per_mol": {"ωB97M-V": -12.9, "PBE0-D3(BJ)": -12.3, "r²SCAN-D4": -10.0, "LC-ωPBE-D3(BJ)": -15.5}}, {"form": "[TeF(OH)₃(H₂O)₂]", "spin": "singlet", "shape": "octahedral", "donors": {"F": 1, "H₂O": 2, "OH": 3}, "free_energy_above_it_with_no_outer_waters_kJ_per_mol": {"ωB97M-V": 15.3, "PBE0-D3(BJ)": 15.3, "r²SCAN-D4": 14.2, "LC-ωPBE-D3(BJ)": 17.3}}], "B3LYP-D4_harmonic_wavenumbers_cm⁻¹": "54 65 97 136 148 161 188 243 256 266 288 290 316 349 390 492 565 598 910 984 1013 1566 3722 3726 3753 3754 3834", "B3LYP-D4_atoms_Å": "Te 0.000 0.000 0.000; F -1.697 0.726 -0.971; O -0.604 -2.253 1.457; O 1.696 -0.043 1.141; O -0.956 0.773 1.535; O 0.745 1.697 -0.672; H 1.814 -0.934 1.514; H -0.449 -2.111 2.405; H 1.639 1.825 -0.305; H -0.390 0.701 2.326; H 0.004 -2.970 1.214", "forms_compared_with_outer_waters": {"about": "Each is from its own search, and as DFT left it. Their free energies are by ωB97M-V and the learned potential's vibrations, and are unsure by about 10 kJ/mol. ", "forms": [{"form": "[TeF(OH)₃(H₂O)]", "spin": "singlet", "shape": "square pyramidal", "donors": {"F": 1, "H₂O": 1, "OH": 3}, "free_energy_kJ_per_mol": 0}, {"form": "[TeF(OH)₃(H₂O)₂]", "spin": "singlet", "shape": "octahedral", "donors": {"F": 1, "H₂O": 2, "OH": 3}, "free_energy_kJ_per_mol": 21}]}, "its_clusters_with_outer_waters": [{"hydrogen_bonds_given_to_the_outer_waters": 5, "hydrogen_bonds_taken_from_them": 6, "ωB97M-V_charge_on_them_e": 0.0, "B3LYP-D4_bonds_to_the_centre_Å": {"F": [2.141], "OH": [1.963, 1.969, 2.047], "H₂O": [2.668]}, "ωB97M-V_chemical_potential_less_that_with_no_outer_waters_kJ_per_mol": 15.3}], "the_first_cluster's_B3LYP-D4_atoms_Å": "Te 0.000 0.000 0.000; F -1.655 0.663 -1.185; O -1.002 -1.081 2.223; O 1.729 -0.126 1.088; O -0.448 1.652 0.963; O 1.013 0.941 -1.402; H 1.744 -1.010 1.536; H -0.971 -0.498 3.021; H 1.944 1.159 -1.099; H 0.135 1.754 1.753; H -1.958 -1.294 2.062; O -2.331 2.649 4.501; H -2.570 2.713 3.548; H -1.736 3.418 4.670; O -0.719 0.512 4.437; H -1.346 1.286 4.524; H -0.698 0.079 5.304; O 3.383 1.627 -0.300; H 3.111 2.540 -0.035; H 3.085 1.044 0.427; O -2.869 2.633 1.770; H -2.000 2.312 1.428; H -2.984 3.516 1.385; O 1.368 1.692 3.127; H 1.706 1.004 2.509; H 0.721 1.228 3.712; O -4.010 0.648 0.138; H -3.211 0.618 -0.436; H -3.798 1.378 0.760; O 1.293 -2.567 2.314; H 0.378 -2.207 2.394; H 1.610 -2.664 3.225; O 0.859 4.310 2.556; H 1.075 3.370 2.777; H 0.060 4.247 2.010; O -3.593 -1.599 1.614; H -4.195 -1.590 2.373; H -3.818 -0.783 1.092; O -0.531 4.720 4.952; H -0.921 5.608 4.969; H 0.005 4.691 4.125; O 0.413 3.657 -1.696; H -0.460 3.853 -1.323; H 0.501 2.679 -1.625; O 2.450 4.190 0.149; H 1.712 4.096 -0.498; H 1.999 4.299 1.012"}, {"species": "[TeOF(OH)₂]⁻", "spin": "singlet", "coordination_number": 4, "shape": "seesaw", "opposite_each_other": ["F and OH"], "bonds_to_the_centre": [{"donor": "F", "B3LYP-D4_lengths_Å": [2.138], "ωB97M-V_bond_orders": [0.33]}, {"donor": "O", "B3LYP-D4_lengths_Å": [1.851], "ωB97M-V_bond_orders": [1.09]}, {"donor": "OH", "B3LYP-D4_lengths_Å": [2.011, 2.08], "ωB97M-V_bond_orders": [0.66, 0.55]}], "ωB97M-V_charges_e": {"Te": 2.04, "F": -0.76, "OH, on average": -0.56, "O": -1.16}, "most_positive_proton": {"on": "O", "ωB97M-V_charge_e": 0.397, "B3LYP-D4_bond_length_Å": 0.974}, "ωB97M-V_levels_eV": {"highest filled": -9.718, "lowest empty": 0.735}, "ωB97M-V_dipole_D": 6.74, "ωB97M-V_SMD_solvation_energy_kJ_per_mol": -306.4, "CCSD_T1_diagnostic": 0.0192, "B3LYP-D4_zero_point_energy_kJ_per_mol": 77.1, "symmetry_number": 0.5, "searched": {"relaxations by the learned potential": 132, "constitutions ranked by DFT": 10, "forms that DFT began to relax": 6}, "other_forms": [{"form": "[TeF(OH)₄]⁻", "spin": "singlet", "shape": "square pyramidal", "donors": {"F": 1, "OH": 4}, "free_energy_above_it_with_no_outer_waters_kJ_per_mol": {"ωB97M-V": 26.2, "PBE0-D3(BJ)": 25.6, "r²SCAN-D4": 20.4, "LC-ωPBE-D3(BJ)": 29.5}}, {"form": "[TeO₂F]⁻", "spin": "singlet", "shape": "trigonal pyramidal", "donors": {"F": 1, "O": 2}, "free_energy_above_it_with_no_outer_waters_kJ_per_mol": {"ωB97M-V": 11.9, "PBE0-D3(BJ)": 11.2, "r²SCAN-D4": 12.4, "LC-ωPBE-D3(BJ)": 11.2}}], "B3LYP-D4_harmonic_wavenumbers_cm⁻¹": "137 159 210 238 248 282 290 333 435 523 751 833 964 3738 3747", "B3LYP-D4_atoms_Å": "Te 0.000 0.000 0.000; F -1.283 -0.270 -1.689; O -1.491 -1.038 0.862; O 0.911 0.072 1.869; O 1.070 -1.386 -0.601; H -1.274 -1.137 1.806; H 1.302 -0.793 2.087", "its_clusters_with_outer_waters": [{"hydrogen_bonds_given_to_the_outer_waters": 2, "hydrogen_bonds_taken_from_them": 7, "ωB97M-V_charge_on_them_e": -0.39, "B3LYP-D4_bonds_to_the_centre_Å": {"F": [2.158], "O": [1.872], "OH": [1.976, 2.068]}, "ωB97M-V_chemical_potential_less_that_with_no_outer_waters_kJ_per_mol": -9.1}], "the_first_cluster's_B3LYP-D4_atoms_Å": "Te 0.000 0.000 0.000; F -0.485 -1.196 -1.729; O -0.974 -1.494 0.850; O 0.307 0.884 1.844; O 1.720 -0.737 -0.042; H -1.104 -1.389 1.838; H 0.713 0.273 2.506; O 3.911 0.783 0.295; H 3.099 0.217 0.181; H 4.445 0.319 0.958; O -2.125 1.338 2.911; H -2.151 2.105 3.501; H -1.203 1.306 2.538; O -3.663 1.237 0.545; H -3.157 1.299 1.383; H -3.683 0.277 0.339; O 0.456 -4.528 0.995; H 0.419 -4.273 0.036; H 0.834 -5.420 1.003; O 2.960 -2.512 -1.699; H 2.498 -1.811 -1.175; H 3.552 -2.939 -1.043; O 1.261 -0.960 3.718; H 1.691 -1.628 3.120; H 1.896 -0.767 4.422; O -1.470 -1.331 3.497; H -1.822 -0.415 3.500; H -0.534 -1.231 3.781; O 2.249 -2.594 1.812; H 2.050 -1.901 1.122; H 1.606 -3.317 1.606; O 4.400 -3.652 0.454; H 5.209 -3.167 0.676; H 3.703 -3.277 1.048; O 0.451 -3.724 -1.621; H -0.010 -2.855 -1.662; H 1.396 -3.460 -1.718; O -3.576 -1.531 -0.049; H -2.644 -1.612 0.266; H -4.100 -2.044 0.585; O 2.325 2.789 1.492; H 2.983 2.183 1.086; H 1.560 2.192 1.653"}], "run_times": ["a search by a learned potential (OrbMol-v2, with a cheap continuum), with single points and forces by B3LYP-D4 in C-PCM water in PySCF, 2 runs (13 to 14 atoms): 147 to 165 s each on 8 vCPUs (AMD EPYC).", "relaxation of the likeliest forms by B3LYP-D4 in C-PCM water, in PySCF (14 atoms): 145 s on 8 vCPUs (AMD EPYC).", "a search by a learned potential (OrbMol-v2, with a cheap continuum), with single points by B3LYP-D4 in C-PCM water in PySCF (3 atoms): 18 s on 8 vCPUs (AMD EPYC).", "relaxation of the likeliest forms by B3LYP-D4 in C-PCM water, in PySCF, 2 runs (3 to 10 atoms): 17 to 189 s each on 4 vCPUs (AMD EPYC).", "vibrations by B3LYP-D4 in C-PCM water, in PySCF, 6 runs (3 to 11 atoms): 5 to 277 s each on 4 vCPUs (AMD EPYC).", "def2-TZVPD single points in PySCF, in four functionals in SMD water, and in ωB97M-V also in C-PCM and a vacuum, 9 runs (3 to 14 atoms): 11 to 296 s each on 4 vCPUs (AMD EPYC).", "vibrations by B3LYP-D4 in C-PCM water, in PySCF (14 atoms): 131 s on 16 vCPUs (AMD EPYC).", "a search for forms with more bound waters by a learned potential (OrbMol-v2, with a cheap continuum), with single points by B3LYP-D4 in C-PCM water in PySCF, 2 runs (13 to 14 atoms): 35 to 50 s each on 8 vCPUs (AMD EPYC).", "a search of outer waters by a learned potential (OrbMol-v2, with a cheap continuum), 6 runs (43 to 50 atoms): 539 to 1,438 s each on 32 vCPUs (AMD EPYC, Intel Xeon).", "relaxation with outer waters by B3LYP-D4 in C-PCM water, in PySCF, 6 runs (43 to 50 atoms): 318 to 917 s each on 16 vCPUs (AMD EPYC, Intel Xeon).", "def2-TZVPD single points in PySCF, in three functionals in SMD water, 5 runs (43 to 50 atoms): 493 to 1,028 s each on 16 vCPUs (AMD EPYC).", "vibrations with outer waters by B3LYP-D4 in C-PCM water, in PySCF, 3 runs (43 to 47 atoms): 1,033 to 2,055 s each on 32 vCPUs (AMD EPYC, Intel Xeon)."]}